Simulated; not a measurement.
{"formula": "TaV2W2Si10", "space_group": "I4/mmm", "property": "electric field gradients and quadrupole couplings", "method": {"name": "r²SCAN", "program": "dft", "known_error": "In our tests on 74 crystals, 83 quadrupole couplings of various elements lay typically 10% from the measured ones, and within 25% four times in five, though small ones can be far off."}, "notes": ["The gradients are for atoms at rest. Vzz is the tensor's principal value of largest size. A coupling is the size of eQVzz/h, for the isotope's tabulated quadrupole moment Q (Stone, IAEA, INDC(NDS)-0833, 2021). A site's number counts its element's sites in the structure's order.", "Spin–orbit coupling is left out, which can move the gradients at and beside Ta and W. In our tests it moved some heavy elements' by next to nothing, and Bi's in Bi₂Se₃ by over half.", "We haven't compared a gradient at W with measurement, so the known error doesn't cover it."], "values": {"sites": {"Ta": {"Vzz_1e21_V_per_m2": 1.89, "asymmetry": 0.0, "isotope": "181Ta", "quadrupole_coupling_size_MHz": 145, "highest_NQR_line_MHz": 31.1}, "V": {"Vzz_1e21_V_per_m2": -3.1, "asymmetry": 0.0, "Vzz_axis": "along c (towards a neighbouring Si)", "isotope": "51V", "quadrupole_coupling_size_MHz": 3.9, "highest_NQR_line_MHz": 0.835}, "W": {"Vzz_1e21_V_per_m2": -15.3, "asymmetry": 0.0}, "Si1": {"Vzz_1e21_V_per_m2": -0.72, "asymmetry": 0.0}, "Si2": {"Vzz_1e21_V_per_m2": -0.84, "asymmetry": 0.0}, "Si3": {"Vzz_1e21_V_per_m2": -0.84, "asymmetry": 0.0}, "Si4": {"Vzz_1e21_V_per_m2": -1.38, "asymmetry": 0.0}, "Si5": {"Vzz_1e21_V_per_m2": -0.85, "asymmetry": 0.0}}}, "structure": {"cell": {"a": 3.186, "c": 39.288}, "sites": [["Ta", "2a", 0, 0, 0], ["V", "4e", 0, 0, 0.3986], ["W", "4e", 0, 0, 0.2002], ["Si", "4e", 0, 0, 0.0695], ["Si", "4e", 0, 0, 0.1327], ["Si", "4e", 0, 0, 0.2669], ["Si", "4e", 0, 0, 0.3339], ["Si", "4e", 0, 0, 0.4635]], "relaxed_in": "r²SCAN", "starting_structure": "a calculated one, made by putting other elements into a structure from the Materials Project or the Crystallography Open Database and relaxing it with the learned potential PET-OMat"}, "ground_state": {"method": "r²SCAN", "program": "dft", "energy_above_hull_meV_per_atom": 46, "magnetic_order": "none"}, "notes_on_the_results": {"notes": ["By Löwdin's projections, V's d orbitals hold 4.22 electrons, and dxy + dx²−y² − (dxz + dyz)/2 − dz² is −0.09, with z along the axis of Vzz. These counts move charge from anions to cations, so they compare only between sites with like neighbours, and to about 0.03 electron. A positive imbalance makes Vzz more positive, but uneven p orbitals, which aren't counted, often outweigh it.", "At Ta, W, Si1, Si2, Si3, Si4 and Si5, a coarser mesh of k-points may change the gradient by up to a quarter, or by 0.04 × 10²¹ V/m² where it is small."]}, "run_times": {"this_property": ["r²SCAN single point with electric field gradients (15 atoms, 968 k-points): 12 s on 16 vCPUs (AMD EPYC).", "r²SCAN single point with electric field gradients (15 atoms, 484 k-points): 23 s on 4 vCPUs (AMD EPYC).", "r²SCAN single point (15 atoms, 484 k-points): 50 s on 4 vCPUs (Intel Xeon).", "Together these used 8.1 vCPU-minutes."]}}